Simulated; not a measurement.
{"formula": "ZrPt6Ga", "space_group": "P4/mmm", "property": "Bader charges", "method": {"name": "r²SCAN, with Bader's analysis of the density", "program": "our DFT code", "known_error": "In our tests on over 100 crystals, our DFT code's and VASP's mean charges of an element differed by 0.01 e in the median, and by about 0.3 e at most, in perchlorates, where our DFT code's match a calculation with all the electrons."}, "notes": ["Sites are numbered by element in the order of the structure's list, and are given only where an element's atoms differ by 0.05 e or more.", "A Bader charge is not an oxidation state: in a salt it's usually smaller, and in an alloy it also counts how the atoms share the space.", "Our own script averages the atoms' charges, and gives any maximum of the density on a bond between two like atoms of a non-metal or metalloid to those atoms.", "Electrons between the atoms, as in an electride, count as an atom's unless the density has a maximum there.", "The values leave out spin–orbit coupling."], "values": {"mean_charges_e": {"Zr": 1.96, "Pt": -0.49, "Ga": 0.95}, "charges_of_unlike_sites_e": {"Pt1": -0.6, "Pt2": -0.36, "Pt3": -0.49}, "mean_basin_volumes_Å3": {"Zr": 11.2, "Pt": 17.2, "Ga": 10.7}}, "structure": {"cell": {"a": 3.982, "c": 7.879}, "sites": [["Zr", "1a", 0, 0, 0], ["Pt", "1c", 0.5, 0.5, 0], ["Pt", "1d", 0.5, 0.5, 0.5], ["Pt", "4i", 0, 0.5, 0.2541], ["Ga", "1b", 0, 0, 0.5]], "relaxed_in": "r²SCAN", "starting_structure": "a calculated one from the Alexandria database"}, "ground_state": {"method": "r²SCAN", "program": "our DFT code", "energy_above_hull_meV_per_atom": 0, "magnetic_order": "none"}, "run_times": {"this_property": ["Our DFT code, r²SCAN single point with Bader charges (8 atoms, 810 k-points): 28 s on 4 vCPUs (AMD EPYC)."]}}